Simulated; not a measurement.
{"formula": "WN2", "space_group": "Fd-3m", "property": "point defect", "of": {"defect": "Si on N's site"}, "method": {"name": "r²SCAN supercell at one k-point, searched from several starting structures in PBEsol, corrected for its size, and set against HSE06's band edges", "program": "VASP 6.6.1, with our DFT code for the band edges and the permittivity, and pydefect 0.10.1 for the correction", "known_error": "Twenty-four acceptors' levels were 0.26 eV from measured ones on average, and mostly too deep; formation energies were 0.5 eV off for Schottky and Frenkel pairs, nearly all in halides, and a like calculation of neutral oxygen vacancies was 0.8 eV off."}, "notes": ["The band edges are HSE06's, by our DFT code, 1.4 eV apart. Aligned by the mean electrostatic potential, HSE06's valence-band top lies 0.37 eV below r²SCAN's, and its conduction-band bottom 0.14 eV above r²SCAN's, whose gap is 0.87 eV with the supercell's settings. These values leave out spin–orbit coupling, which narrows the ground state's gap by 0.05 eV. Unless it is said below, a deep level stays put while those edges move, so its depth changes by that edge's shift.", "Only the nearest neighbours are listed, so longer bonds may be left out."], "caution": "Some of these results are doubtful; see the notes after them.", "structure": {"origin_choice": 2, "cell": {"a": 8.504}, "sites": [["W", "8a", 0.125, 0.125, 0.125], ["N", "16c", 0, 0, 0]], "relaxed_in": "r²SCAN", "starting_structure": "a calculated one from the Materials Project"}, "values": {"stable_charges": null, "transition_levels": null, "formation_energy_with_fermi_level_at_valence_band_top_eV": null, "formation_energy_with_fermi_level_in_mid_gap_eV": null}, "ground_state": {"method": "r²SCAN", "program": "our DFT code", "energy_above_hull_meV_per_atom": 166, "magnetic_order": "none"}, "notes_on_the_results": {"notes": ["Charges from +3 to −1 were calculated, in a supercell of 48 atoms whose images lie 12.0 Å apart. There, at one mean-value k-point, away from Γ, VASP relaxed 16 defect structures with PBEsol, and then, with r²SCAN, the best at each charge that the defect held. A relaxation stops, often at its first step in the second functional, once it is predicted to gain under 4 meV more in the first or 8 meV in the second, and that gain is counted. One that runs out of steps may have up to 50 meV left. The size correction (after Kumagai and Oba) uses a static permittivity of 24.", "The defect's levels aren't settled, since at a charge of +3 and +1 the whole cell rearranged. Started from the same rearrangement, the perfect supercell gains nothing that matters in PBEsol, so the rearrangement is the defect's own, and reaches too far for this cell.", "The study goes on without counting those runs of the defect, so none of the numbers below is settled. As the Fermi level rises through the gap, the defect's charge goes from +3 to +2, then +1, then 0. (+3/+2) lies 0.03 eV above the valence-band top and 1.35 eV below the conduction-band bottom. (+2/+1) lies 0.72 eV above the valence-band top and 0.65 eV below the conduction-band bottom. (+1/0) lies 0.73 eV above the valence-band top and 0.65 eV below the conduction-band bottom.", "At a charge of 0, with one unpaired electron and 32% of the atoms' spin on one Si, it has 2 W at 2.39 Å, where N had 2 W at 1.84 Å, and lies 1.3 Å off the site, and 3 N atoms have moved 0.6 to 0.7 Å off their sites. At a charge of +1, it has 2 W at 2.31 Å, where N had 2 W at 1.84 Å. At a charge of +2, with one unpaired electron and 35% of the atoms' spin on one Si, it has 2 W at 2.34 to 2.37 Å, where N had 2 W at 1.84 Å, and lies 0.4 Å off the site, and one W atom has moved 0.9 Å away from the defect's site. At a charge of +3, it has 2 W at 2.33 to 2.41 Å and 1 N at 2.84 Å, where N had 2 W at 1.84 Å and 1 N at 3.01 Å, and lies 0.5 Å off the site, and one W atom has moved 1.0 Å away from the defect's site.", "Formation energy, not settled: 6.99 eV with the Fermi level in mid-gap (5.59 eV at the valence-band top and 7.07 eV at the conduction-band bottom), with chemical potentials, counted from the elements at 0 K, of −3.18 eV for Si and 0.00 eV for N, in equilibrium with solid W₂N₃ from the Materials Project and solid WSi₂N₄ from our own calculations. By these energies the crystal can't form from N₂ at 1000 K and 1 bar (−1.03 eV for N), so, of the growths that its competing phases allow, the one that needs the least of that gas is taken, whether or not it is the best. These energies put the crystal 163 meV per atom above its competing phases of other formulas, so it is taken as level with them, which narrows the chemical potentials' range or fixes them.", "At a charge of +3, +1 and 0 at least one starting structure didn't settle, or rearranged the whole cell, and is left out. That near the valence-band top, and at so high a charge, (+3/+2) may not lie in the gap at all, given the error of the correction for the cell's size. Not every starting structure settled in the search for a distortion that traps an electron at a charge of +1, so a lower state at a charge of 0 may have been missed.", "These further numbers aren't settled. States at a charge of +3 and +1 aren't counted, since the whole cell rearranged. If they are counted, then by r²SCAN's own states, at +3, +2, +1, 0 and −1, the charge is +3 throughout the gap, and the uncounted state at a charge of +1 misses being stable by 0.03 eV. The formation energy in mid-gap is then 4.97 eV, under the conditions of growth that favour the defect most. At a charge of 0 the search for a trapped electron found one that is bound by 0.46 eV, but its level reached the gap's other edge, where this method can't follow it. The distortion that traps the electron costs 0.23 eV, so that its light would peak at 0.68 eV.", "The remaining notes are on the crystal's structure and ground state.", "The crystal's relaxation moved far from the starting structure.", "The crystal's relaxation began in space group I-42d with 6 atoms in the primitive cell, and ended within 0.03 Å of the higher symmetry of space group Fd-3m.", "Another structure of this formula, one from the Materials Project in space group P6_3/mmc, lies 59 meV per atom below the crystal.", "At its size, the gap in r²SCAN is typically 20 to 40% too narrow, by our tests, and can be under half the real one."]}, "run_times": {"this_property": ["Our DFT code, r²SCAN single point (6 atoms, 6×6×6 k-mesh): 8 s on 4 vCPUs (AMD EPYC).", "Our DFT code, HSE06 single point with band energies (6 atoms, 5×5×5 k-mesh, bands at 1 k-point): 33 s on 16 vCPUs (AMD EPYC).", "Our DFT code, HSE06 single point (6 atoms, 5×5×5 k-mesh): 28 s on 16 vCPUs (AMD EPYC).", "Our DFT code, r²SCAN single point with band energies (6 atoms, 5×5×5 k-mesh, bands at 4 k-points): 5 s on 4 vCPUs (AMD EPYC).", "Our DFT code, r²SCAN DFPT Γ-point phonons, permittivity and Born charges with their ground state (6 atoms, 5×5×5 k-mesh, 8×8×8 k-mesh for the density and further k-points of its own for the field's response): 36 s on 16 vCPUs (AMD EPYC).", "pydefect, finite-size charge corrections, 26 runs: 2 to 3 s each on 4 vCPUs, summing to 64 s.", "Its runs, timed or not, include those on the perfect crystal, and any on an element, but not those behind its hull of competing phases."]}}